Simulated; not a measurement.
{"formula": "Fe2SbCl8", "space_group": "C2/m", "property": "refractive index and optical absorption", "method": {"name": "r²SCAN+U+rVV10 by independent particles, moved to HSE06's gap, without excitons, local fields, phonons or spin–orbit coupling", "program": "dft", "known_error": "We have no test on magnets, and in our tests on 54 other crystals with direct gaps over 1.2 eV, it missed the refractive index measured below the gap by 3% on average."}, "notes": ["In a magnet one shift for all transitions is crude, and those within an ion's own shell, which colour many such crystals, are missing. Local fields would lower the index and the absorption most for light polarised perpendicular to its chains. If p, d or f levels of Sb form a band edge, spin–orbit coupling mixes them, which can brighten a weak or forbidden transition, though not one that parity forbids, and can shrink the spread between polarisations.", "HSE06 can hold up moments and open a false gap in a compound that is really a metal, as many with one d electron or a mixed valence are.", "The onsets share the error of HSE06's gap. In our tests on 44 magnetic insulators of 3d metals, HSE06 missed the measured gap, mostly an edge of absorption, by 0.7 eV on average, and was usually too wide.", "The remaining notes are on the crystal's structure and ground state.", "In our tests on five chlorides and bromides, the gap in r²SCAN with a U was up to 1.5 eV too narrow.", "r²SCAN+U+rVV10 can choose the wrong magnetic order, or give one to a crystal that really has none."], "caution": "Some of these results are doubtful; see the notes after them.", "structure": {"cell": {"a": 12.993, "b": 7.312, "c": 6.219, "beta": 94.71}, "sites": [["Fe", "4i", 0.1872, 0, 0.6125], ["Sb", "2a", 0, 0, 0], ["Cl", "4i", 0.1768, 0, 0.2422], ["Cl", "4i", 0.3485, 0, 0.7358], ["Cl", "8j", 0.0874, 0.2295, 0.749]], "relaxed_in": "r²SCAN+U+rVV10 (U = 2.5 eV on Fe)", "starting_structure": "a calculated one from the Alexandria database"}, "values": {"refractive_index_at_long_wavelengths": 3.0, "electronic_permittivity": 10.6, "refractive_index_at_589_nm": 1.95, "refractive_index_at_589_nm_by_polarisation": {"at 37° from a": 1.68, "along b": 1.99, "at 42° from c": 2.18}, "birefringence_at_long_wavelengths": 2.849, "birefringence_at_589_nm": 0.499, "abbe_number": null, "onset_of_direct_absorption_at_1_per_μm_eV": 0.45, "onset_above_band_gap_eV": 0.05, "onset_of_direct_absorption_at_10_per_μm_eV": 0.5, "direct_absorption_at_589_nm_per_μm": 5.6, "efficiency_of_an_ideal_solar_cell_0.5_μm_thick_by_direct_absorption_percent": 5.0}, "ground_state": {"method": "r²SCAN+U+rVV10", "program": "dft", "energy_above_hull_meV_per_atom": 129, "magnetic_order": "antiferromagnetic"}, "notes_on_the_results": {"notes": ["Every transition is moved up by 0.09 eV, which makes the least direct gap 0.45 eV, as in HSE06. The band gap in HSE06 is 0.40 eV, and without phonons nothing is absorbed between the two.", "The transition across r²SCAN+U+rVV10's least direct gap is weak: its Kane energy 2|p|²/m is 0.14 eV, as a mean over polarisations. No transition at that point up to 3.0 eV higher has a mean Kane energy of 1 eV. But absorption is strong just above that gap, so the transition across the least direct gap doesn't describe the edge.", "Some polarisation reaches 1 per μm at 0.45 eV, but from 1.24 to 1.71 eV none does, and only at 2.01 eV do they all. The first polarisation lies at 27° from c and the last along b, 90° apart. In between, the strongest absorption falls back to 0.00 per μm, at 0.82 eV.", "Up to 7 eV, the mean ε₂, smoothed by 0.1 eV, has 6 peaks, of which the lowest in energy and the most prominent are 19 at 0.5 eV, 1.2 at 2.9 eV, 3.8 at 4.8 eV and 4.0 at 6.6 eV.", "Light of 589 nm lies above the direct gap, so the index there is the real part of a complex one, which we haven't tested and which can change fast with the wavelength. The mean index rises by 0.1194 from 656 to 486 nm, for an Abbe number of 7.9, which doesn't count, since the crystal absorbs at or near those wavelengths.", "The mean indices, the absorption, its onsets and the efficiency are from n and k averaged over the three principal polarisations, whose permittivities are the eigenvalues of the complex tensor. The electronic permittivity is the mean of those eigenvalues in the static limit, and so needn't be the mean index squared. At 589 nm the three polarisations have indices of 1.73, 1.99 and 2.15, and coefficients 4πk/λ of 4.9, 3.1 and 8.8 per μm. The principal polarisations aren't all linear here, so their indices differ from those of linear ones, which give the birefringence. The onsets that are given for single polarisations are for linear ones, which needn't be these. Where the polarisations differ much, a real film or powder can be far from their mean, depending on its grains' size and orientation.", "Sunlight (AM1.5G) offers 66.9 mA/cm² above the band gap of 0.40 eV, of which a film 500 nm thick on a mirror, with no reflection at its front, absorbs 37.5. With only the radiative loss of a perfect absorber with that gap, a film's efficiency would be 5.0%.", "At photon energies where a polarisation has a negative ε₁ and an ε₂ under 0.05, it reflects light and hardly absorbs it, so its k counts as zero in the absorption, the onsets and the efficiency. That holds for a uniform film, and for these smeared lines, which have no far tails. Lines with tails could absorb much of that light, and so could a film of very fine grains, unless all three ε₁ are negative. Counting that k would raise the efficiency from 5.0 to 7.2%. Part of the solar current comes from photon energies at which a polarisation has a negative ε₁, and a flat face would reflect over 90% of its light. Leaving those k out would lower the efficiency from 5.0 to 4.4%.", "Where absorption is strong near so narrow a direct gap, a small error in that gap changes the index greatly, even at long wavelengths. So the index, the permittivity and any birefringence may be far off."]}, "run_times": {"this_property": ["HSE06 single point with band energies, 2 runs (22 atoms, 18 k-points, bands at 6 k-points, spin-polarised): 59 to 60 s each on 32 vCPUs (Intel Xeon).", "PBEsol+U single point, 2 runs (22 atoms, 9 k-points, spin-polarised): 13 to 17 s each on 4 vCPUs (Intel Xeon).", "PBEsol+U search for the lowest filling of the orbitals (22 atoms, 9 k-points, spin-polarised, light settings): 84 s on 4 vCPUs (Intel Xeon).", "r²SCAN+U+rVV10 single point with independent-particle optics (22 atoms, 72 k-points, 36-point k-mesh for the optics, 229 bands, k·p interpolation between the k-points, spin-polarised): 3.3 min on 16 vCPUs (Intel Xeon).", "r²SCAN+U+rVV10 single point with independent-particle optics (22 atoms, 72 k-points, 1 k-point for the optics, 48 empty bands, spin-polarised): 47 s on 16 vCPUs (AMD EPYC).", "Together these used 2.3 vCPU-hours."]}}